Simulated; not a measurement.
{"formula": "CsCO2N4", "space_group": "P-1", "property": "relaxed structure and formation energy", "method": {"name": "r²SCAN", "program": "dft", "known_error": "On compounds other than oxides and halides in our tests, it missed measured formation enthalpies by 0.06 eV per atom and volumes by 1.6% on average. Its competing phases and elements may have used any of our builds. Put on one zero, their energies agreed within 0.13 meV per atom in nine of ten, but about one magnetic run in fifty ended in another state."}, "notes": ["A learned potential took the relaxation's first steps, and DFT finished it. No distortion of lower symmetry was looked for, except any that an order of spins or orbitals brings, so the crystal may be unstable against one.", "The hull is built from a list of measured and predicted phases of these elements, in the same method. Most of those were relaxed by a learned potential and then loosely by DFT, which in a few left the potential's cell as it was.", "A label such as O1 counts that element's sites, in the structure's order.", "The formation energy is relative to bcc Cs, graphite, O₂ molecules and N₂ molecules.", "Our list of phases has no other structure of this formula, so none was compared.", "The gap in r²SCAN is typically 20 to 30% too narrow, by our tests."], "structure": {"cell": {"a": 5.437, "b": 7.432, "c": 7.423, "alpha": 61.8, "beta": 87.92, "gamma": 69.71}, "sites": [["Cs", "2i", 0.2077, 0.0944, 0.1972], ["C", "2i", 0.2005, 0.4675, 0.6179], ["O", "2i", 0.2739, 0.5335, 0.136], ["O", "2i", 0.3735, 0.7484, 0.669], ["N", "2i", 0.0487, 0.677, 0.4768], ["N", "2i", 0.1511, 0.2915, 0.641], ["N", "2i", 0.4235, 0.4001, 0.7489], ["N", "2i", 0.4963, 0.4545, 0.2428]], "relaxed_in": "r²SCAN", "before_relaxation": {"source": "a measured one from the Crystallography Open Database", "space_group": "P-1", "cell": {"a": 5.393, "b": 7.356, "c": 7.428, "alpha": 61.64, "beta": 87.56, "gamma": 69.5}, "sites": [["Cs", "2i", 0.2075, 0.0959, 0.1969], ["C", "2i", 0.1993, 0.4652, 0.6196], ["O", "2i", 0.2697, 0.5365, 0.1321], ["O", "2i", 0.3808, 0.7467, 0.6655], ["N", "2i", 0.0482, 0.6792, 0.4794], ["N", "2i", 0.1538, 0.2877, 0.6397], ["N", "2i", 0.4247, 0.394, 0.7549], ["N", "2i", 0.493, 0.4586, 0.24]]}}, "values": {"formation_energy_eV_per_atom": -0.181, "energy_above_hull_meV_per_atom": 674, "cohesive_energy_eV_per_atom": 4.32, "band_gap_eV": 1.66, "gap_is_direct": false, "least_direct_gap_eV": 1.68, "density_g_per_cm3": 3.16, "volume_Å3_per_atom": 15.31, "magnetic_order": "none", "dimensions_of_bonding": 3, "is_polar": false, "nearest_neighbours_Å": {"O–N": 1.25, "N–N": 1.3, "C–N": 1.35, "Cs–O": 3.1}, "neighbours": {"Cs": "5 O at 3.10 to 3.26 Å and 8 N at 3.21 to 3.73 Å [2 more N at 3.98 to 4.05 Å]", "C": "3 N (1 at 1.35, 1 at 1.36 and 1 at 1.37 Å)", "O1": "1 N at 1.25 Å and 2 Cs at 3.10 and 3.22 Å", "O2": "1 N at 1.25 Å and 3 Cs (1 at 3.13 and 2 at 3.26 Å)", "N1 and N3": "1 N at 1.30 to 1.32 Å, 1 C at 1.35 to 1.37 Å (N–N–C 118 to 121°) and 2 Cs at 3.21 to 3.56 Å", "N2": "1 N at 1.30 Å, 1 C at 1.36 Å (N–N–C 119°) and 3 Cs (1 at 3.45, 1 at 3.65 and 1 at 3.73 Å)", "N4": "2 O at 1.25 Å and 1 N at 1.32 Å"}, "shortest_distances_of_other_pairs_Å": {"Cs–C": 3.85}, "lowest_mixture_of_other_formulas": [{"formula": "N2", "space_group": "Pa-3", "share_of_atoms": 0.5, "formation_energy_eV_per_atom": -0.016, "structure_is_from": "the Materials Project"}, {"formula": "Cs2C2O5", "space_group": "P2_1", "share_of_atoms": 0.281, "formation_energy_eV_per_atom": -1.755, "structure_is_from": "our own calculations"}, {"formula": "Cs2CO3", "space_group": "P2_1/c", "share_of_atoms": 0.188, "formation_energy_eV_per_atom": -1.882, "structure_is_from": "the Materials Project"}, {"formula": "C", "share_of_atoms": 0.031}], "energy_above_that_mixture_meV_per_atom": 674}, "measured": ["Measured at 153 K: a = 5.393 Å, b = 7.356 Å, c = 7.428 Å, α = 61.64°, β = 87.56° and γ = 69.50° (Zhang et al., CrystEngComm, 2019; COD 7231977). The relaxed volume is 2.0% larger. In the measured cell, the relaxed fractional coordinates put every atom within 0.05 Å of its measured place.", "Measured: volume 15.01 Å³/atom (153 K, diffraction)."], "notes_on_the_results": {"notes": ["The relaxed crystal is itself among the listed phases, and the Materials Project or the COD lists a sample in its space group.", "No moments survive from a start with parallel spins.", "The band gap is indirect, from Γ to the zone-boundary point k = (0.5, 0.5, 0). The least direct gap lies at Γ. Here k is in the reciprocal axes of the conventional cell."]}, "run_times": {"relaxation_and_ground_state": ["r²SCAN single point (16 atoms, 45 k-points, spin-polarised): 19 s on 4 vCPUs (Intel Xeon Platinum 8259CL).", "r²SCAN single point (16 atoms, 175 k-points): 11 s on 16 vCPUs (Intel Xeon).", "r²SCAN relaxation (16 atoms, 45 k-points, 10 steps): 13 s on 16 vCPUs (Intel Xeon).", "r²SCAN single point with band energies, 2 runs (16 atoms, 45 k-points): 12 s (bands at 22 k-points) and 24 s (bands at 155 k-points) on 4 vCPUs (Intel Xeon 6975P-C).", "Together these used 10 vCPU-minutes."]}}